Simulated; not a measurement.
{"formula": "Cu2ZnGeSe2S2", "space_group": "Fmm2", "property": "refractive index and optical absorption", "method": {"name": "r²SCAN by independent particles, moved to HSE06's gap, without excitons, local fields, phonons or spin–orbit coupling", "program": "dft", "known_error": "In our tests on 54 crystals with direct gaps over 1.2 eV, it missed the refractive index measured below the gap by 3% on average, while Abbe numbers were about a quarter too high, and absorption near the edge was often only half the measured."}, "notes": ["The onsets share the error of HSE06's gap. In our tests on 80 compounds of Cu or Ag, HSE06 missed the measured gap by 0.35 eV on average, and was usually too narrow.", "The remaining notes are on the crystal's structure and ground state.", "r²SCAN puts Cu's and Ag's filled d levels too high, so such a compound's gap is typically 0.6 to 1.1 eV too narrow, and can close."], "caution": "Some of these results are doubtful; see the notes after them.", "structure": {"cell": {"a": 7.619, "b": 7.723, "c": 10.919}, "sites": [["Cu", "8b", 0.25, 0.25, 0], ["Zn", "4a", 0, 0, 0.2289], ["Ge", "4a", 0, 0, 0.7338], ["Se", "8c", 0, 0.2466, 0.8647], ["S", "8d", 0.2404, 0, 0.6087]], "relaxed_in": "r²SCAN", "starting_structure": "a calculated one from the Materials Project"}, "values": {"refractive_index_at_long_wavelengths": 2.88, "electronic_permittivity": 8.28, "refractive_index_at_589_nm": 3.27, "refractive_index_at_589_nm_by_polarisation": {"along a": 3.09, "along b": 3.26, "along c": 3.47}, "birefringence_at_long_wavelengths": 0.185, "birefringence_at_589_nm": 0.388, "abbe_number": null, "onset_of_direct_absorption_at_1_per_μm_eV": 1.21, "onset_above_band_gap_eV": 0.07, "onset_of_direct_absorption_at_10_per_μm_eV": 2.04, "direct_absorption_at_589_nm_per_μm": 13, "efficiency_of_an_ideal_solar_cell_0.5_μm_thick_by_direct_absorption_percent": 30.8}, "ground_state": {"method": "r²SCAN", "program": "dft", "energy_above_hull_meV_per_atom": 16, "magnetic_order": "none"}, "notes_on_the_results": {"notes": ["Every transition is moved up by 0.74 eV, which makes the least direct gap 1.14 eV, as in HSE06. That is also its band gap.", "The transition across r²SCAN's least direct gap, at Γ, is allowed: its Kane energy 2|p|²/m is 1.14 eV, as a mean over polarisations (3.4 along a, 0.00 along b and 0.00 along c). Another strong transition lies only 0.08 eV higher, and isn't counted.", "Some polarisation reaches 1 per μm at 1.15 eV, and at 1.43 eV all of them do, a spread of 0.28 eV. By axis, it is first reached at 1.15 eV along a, 1.23 eV along b and 1.43 eV along c.", "Up to 8 eV, the mean ε₂, smoothed, has peaks of 5.0 at 2.5 eV and 9.3 at 5.0 eV.", "Light of 589 nm lies above the direct gap, so the index there is the real part of a complex one, which we haven't tested and which can change fast with the wavelength. The mean index doesn't rise from 656 nm to 486, where it is 3.22 and 2.91, so it has no Abbe number.", "Sunlight (AM1.5G) offers 42.7 mA/cm² above the band gap of 1.14 eV, of which a film 500 nm thick on a mirror, with no reflection at its front, absorbs 39.4. With only the radiative loss of a perfect absorber with that gap, a film's efficiency would be 30.8%. That is as uncertain as the absorption near the edge.", "The shift exceeds the gap that it corrects, so the strength of the absorption near the edge is uncertain.", "The remaining notes are on the crystal's structure and ground state.", "Another structure of this formula, one from the Materials Project in space group Pmn2_1, lies 9 meV per atom below the crystal."]}, "run_times": {"this_property": ["HSE06 single point with band energies (8 atoms, 5×5×5 k-mesh, bands at 3 k-points): 50 s on 16 vCPUs (AMD EPYC).", "r²SCAN single point with independent-particle optics, 2 runs (8 atoms, 200 k-points): 28 s (1 k-point for the optics, 11 empty bands) and 7.8 min (32 empty bands) on 4 vCPUs (AMD EPYC).", "Together these used 47 vCPU-minutes."]}}